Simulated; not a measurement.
{"formula": "AgInS2", "space_group": "I-42d", "property": "point defect", "of": {"defect": "In vacancy"}, "method": {"name": "HSE06 supercell at one k-point, with the atoms relaxed from where r²SCAN left them after a search in PBEsol, and corrected for its size, with r²SCAN's changes of energy in a larger supercell of 96 atoms", "program": "VASP 6.6.1, with our DFT code for the band gap and the permittivities, and pydefect 0.10.1 for the correction", "known_error": "This sort of defect wasn't checked systematically, but donors' levels deeper than 0.1 eV were 0.3 eV from measured ones on average, and anion vacancies' 0.5 eV; those tests had no larger supercell and no relaxation in the hybrid."}, "notes": ["Charges from +3 to −3 were calculated, in a supercell of 48 atoms whose images lie 10.9 Å apart. There, at one mean-value k-point, away from Γ, VASP relaxed 40 defect structures with PBEsol, and then, with r²SCAN, the best at each charge that the defect held. A relaxation stops, often at its first step in the second functional, once it is predicted to gain under 4 meV more in the first or 8 meV in the second, and that gain is counted. One that runs out of steps may have up to 50 meV left. The size correction (after Kumagai and Oba) uses a static permittivity of 9.5 to 10.1 by axis.", "Only the nearest neighbours are listed, so longer bonds may be left out.", "The remaining notes are on the crystal's structure and ground state.", "r²SCAN puts Cu's and Ag's filled d levels too high, so such a compound's gap is typically 0.6 to 1.1 eV too narrow, and can close."], "caution": "Some of these results are doubtful; see the notes after them.", "values": {"host_band_gap_eV": 1.53, "stable_charges": null, "transition_levels": [{"charges": "+3/+2", "above_valence_band_eV": 0.14, "below_conduction_band_eV": 1.39}, {"charges": "+2/+1", "above_valence_band_eV": 0.17, "below_conduction_band_eV": 1.36}, {"charges": "+1/-1", "above_valence_band_eV": 0.72, "below_conduction_band_eV": 0.81}, {"charges": "-1/-3", "above_valence_band_eV": null, "below_conduction_band_eV": null}]}, "structure": {"cell": {"a": 5.897, "c": 11.328}, "sites": [["Ag", "4a", 0, 0, 0], ["In", "4b", 0, 0, 0.5], ["S", "8d", 0.2618, 0.25, 0.125]], "relaxed_in": "r²SCAN", "starting_structure": "a measured one from the Crystallography Open Database"}, "ground_state": {"method": "r²SCAN", "program": "our DFT code", "energy_above_hull_meV_per_atom": 0, "magnetic_order": "none"}, "notes_on_the_results": {"notes": ["VASP then relaxed the perfect cell and eight of the defect's structures in HSE06, on the same lattice. The perfect cell's atoms moved by up to 0.02 Å, which gained 0.03 eV, and the defect's structures were given the same moves beforehand. The valence-band top is the perfect cell's highest level, moved by r²SCAN's step from its k-point to the true top. The gap of 1.53 eV is HSE06's by our DFT code on r²SCAN's structure, plus the 0.06 eV by which relaxing widened it at the cell's k-point.", "A hybrid can put a charge's structures and spins in another order than r²SCAN does, and tends to favour bonds between anions. So any other one that r²SCAN had relaxed was to be repeated too, if by r²SCAN's differences of energy it would come within 0.5 eV of being stable in HSE06, or within 0.8 eV where it has more such bonds than r²SCAN's choice. That added one relaxation, at a charge of −1, but that changes none of the stable states. These states were compared only in the first supercell.", "With r²SCAN, VASP also relaxed the states that are stable or nearly so in a larger supercell, of 96 atoms whose images lie 13.7 Å apart, and corrected them likewise. That changed their energies by −0.01 eV at +3, −0.01 eV at +2, +0.06 eV at +1, +0.07 eV at 0, 0.00 eV at −1, −0.01 eV at −2 and −0.09 eV at −3. HSE06 wasn't run in that cell, and its energies at those charges are given the same changes.", "The level (+3/+2) lies 0.14 eV above the valence-band top and 1.39 eV below the conduction-band bottom. (+2/+1) lies 0.17 eV above the valence-band top and 1.36 eV below the conduction-band bottom. (+1/−1) lies 0.72 eV above the valence-band top and 0.81 eV below the conduction-band bottom. It takes more than one electron at once (negative U), and there the charge 0 lies 0.13 eV higher.", "At a charge of −3, its 4 nearest S (at first 2.47 Å away) move about 0.2 Å inwards. At a charge of −1, one S atom nearby moves 1.0 Å, and then has 1 S at 2.07 Å and 1 In at 2.51 Å, while one other S atom moves 1.0 Å towards the site. At a charge of +1, one S atom nearby moves 2.2 Å, into the empty site, and then has 2 S at 2.06 to 2.09 Å. At a charge of +2, with one unpaired electron and 72% of the atoms' spin on two S, one S atom nearby moves 2.4 Å, into the empty site, and then has 2 S at 2.07 Å. At a charge of +3, one S atom nearby moves 2.5 Å, into the empty site, and then has 2 S at 1.96 to 2.09 Å, while one other S atom moves 2.1 Å, and 4 atoms have between them formed 3 S–S bonds of 1.96 to 2.11 Å.", "The defect's own relaxation in HSE06 gained 0.09 eV at +3, 0.04 eV at +2, 0.04 eV at +1, 0.03 eV at 0, 0.03 eV at −1, 0.01 eV at −2 and 0.01 eV at −3.", "The following capture's numbers are only for information, and aren't settled, since one of its two states isn't counted as stable. At a charge of 0 the defect can capture a hole from the valence-band top, which frees 0.85 eV. The atoms then rearrange, by 18.0 amu^½ Å in mass-weighted distance, and give 1.07 eV to phonons, which is more than that, so it gives off no light. An atom moves by 1.5 Å or more, so that distance is too long if a like site lies nearer. By the forces that set off that motion, the phonons' mean energy is 4 meV, and so the Huang–Rhys factor is 254. The two states' parabolas cross 0.01 eV up, which is the classical barrier to capture without light. Any error in HSE06's gap passes into these energies. This capture is at the level (+1/0), 0.85 eV above the valence-band top and 0.68 eV below the conduction-band bottom. That isn't among the levels above, since the state at a charge of 0 misses being stable by 0.13 eV where it comes nearest. In that state, with one unpaired electron and 54% of the atoms' spin on two S, one S atom nearby moves 1.0 Å, and then has 1 S at 2.07 Å and 1 In at 2.51 Å, while one other S atom moves 1.0 Å towards the site.", "At a charge of +2, +1, 0 and −1 at least one starting structure didn't settle, or rearranged the whole cell, and is left out. At a charge of −1 or above, the vacancy's holes can bond the anions around it in many ways. So further starting structures brought those anions together, or moved one towards the empty site. The most promising new structures, if any, were also relaxed in r²SCAN, and count where it finds them clearly lower. A still lower one isn't ruled out. That near the valence-band top, and at so high a charge, (+3/+2) and (+2/+1) may not lie in the gap at all, given the error of the correction for the cell's size.", "The study in r²SCAN has these doubts, which the hybrid hasn't tested. With the Fermi level at the conduction-band bottom, Ag on In's site and a distant vacancy of Ag together cost 1.3 eV less, so there this vacancy may turn into such a pair.", "The charge +2 is stable by only 0.01 eV, which is within this method's error, so it may not be stable at all.", "Separate calculations, on this crystal or similar ones, suggest that, at a charge of −2 or −3, the vacancy may have a lower structure than this search found, in which an atom of another element has left its own site for the empty one. So the values that this is estimated to change most aren't given, and others may be off by some tenths of an eV. The other values and notes are for the structures that were found, which may persist behind a barrier that wasn't calculated."]}, "run_times": {"this_property": ["Our DFT code, r²SCAN single point (8 atoms, 75 k-points): 8 s on 4 vCPUs (Intel Xeon).", "Our DFT code, HSE06 single point with band energies (8 atoms, 75 k-points, bands at 2 k-points): 42 s on 16 vCPUs (AMD EPYC).", "Our DFT code, r²SCAN single point with band energies (8 atoms, 5×5×5 k-mesh, bands at 4 k-points): 10 s on 4 vCPUs (AMD EPYC).", "Our DFT code, r²SCAN DFPT Γ-point phonons, permittivity and Born charges with their ground state (8 atoms, 147 k-points, further k-points of its own for the field's response): 46 s on 16 vCPUs (Intel Xeon).", "pydefect, finite-size charge corrections, 67 runs: 1 to 4 s each on 4 vCPUs, summing to 2.4 min.", "Its runs, timed or not, include those on the perfect crystal, and the semilocal search for the defect's structures."]}}